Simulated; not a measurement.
{"formula": "IrCuIn2", "space_group": "Amm2", "property": "orbital make-up of the electronic states", "method": {"name": "r²SCAN, with Löwdin's projections of the states", "program": "our DFT code", "known_error": "In our tests on 61 crystals, our DFT code and VASP agreed within 0.05 eV on a centre and 1 point on a share nine times in ten, but another choice of orbitals often changes a share by 10 to 60% of itself, and typically moves a centre by 0.1 eV, or by 0.3 for an early metal's d and 0.7 for a metal's p."}, "notes": ["Our DFT code projects the states on free atoms' orbitals, made orthogonal by Löwdin's method, and our own script averages over energy, so counts and shares are approximate.", "A shell's centre is the mean energy of the middle 80% of its filled states, over all its element's atoms, and its marks are the means around their 10% and 90% points. Its count includes its share of the bonds, so a formally empty shell has one too.", "Energies are from the Fermi level, and states are counted down to −12 eV, or −17 for In 5s and In 5p. A shell may have gaps between its marks, so its centre is a mean and needn't be a level. Weight in a distant band can pull a mark far out, and the centre too.", "Densities of states are of both spins, and are converged to about 5%, except beside narrow peaks and in dips. Those at the Fermi level are averaged over about 0.1 eV, so beside a steep edge they take in its tail.", "The rest of the states lies in shells that aren't named, such as most elements' outer s, or in no orbital, as between the atoms. Most metals' empty p shells aren't projected on, so their neighbours' counts and shares take in part of that weight.", "These states are calculated without spin–orbit coupling, which would split In 5p and Ir 5d."], "structure": {"cell": {"a": 4.276, "b": 3.185, "c": 10.168}, "sites": [["Ir", "2a", 0, 0, 0], ["Cu", "2b", 0.5, 0, 0.1505], ["In", "2a", 0, 0, 0.7268], ["In", "2b", 0.5, 0, 0.4209]], "relaxed_in": "r²SCAN", "starting_structure": "a calculated one from the Alexandria database"}, "values": {"filled_shells": {"Ir 5d": {"electrons_per_atom": 8.2, "centre_eV": -2.71, "lower_mark_eV": -4.8, "upper_mark_eV": -1.2}, "Cu 3d": {"electrons_per_atom": 9.7, "centre_eV": -3.21, "lower_mark_eV": -4.2, "upper_mark_eV": -2.1}, "In 5s": {"electrons_per_atom": 1.1, "centre_eV": -6.18, "lower_mark_eV": -9.3, "upper_mark_eV": -1.9}, "In 5p": {"electrons_per_atom": 2.1, "centre_eV": -3.99, "lower_mark_eV": -8.1, "upper_mark_eV": -0.8}}, "states_at_the_fermi_level_per_eV_per_atom": 0.44, "mean_states_per_eV_per_atom_in_ranges_from_the_fermi_level": {"−1.5 to 0 eV": 0.46, "−0.3 to 0 eV": 0.35, "0 to 0.3 eV": 0.43, "0 to 1.5 eV": 0.37}, "shares_at_the_fermi_level_percent": {"Ir 5d": 41, "In 5p": 33, "In 5s": 11, "Cu 3d": 5, "the rest": 10}, "states_at_the_fermi_level_per_eV_per_atom_of_its_element": {"Ir 5d": 0.71, "Cu 3d": 0.096, "In 5s": 0.097, "In 5p": 0.28}}, "ground_state": {"method": "r²SCAN", "program": "our DFT code", "energy_above_hull_meV_per_atom": 121, "magnetic_order": "none"}, "notes_on_the_results": {"notes": ["Within 1.5 eV of the Fermi level the density of states, per eV and atom and averaged over about 0.1 eV, is highest (0.91) at the lower end of that range. Within 1.5 eV of the Fermi level it is lowest (0.30) at the upper end of that range."]}, "run_times": {"this_property": ["Our DFT code, r²SCAN single point with density of states (4 atoms, 1,152 k-points, 7,260-point k-mesh for the density of states): 33 s on 16 vCPUs (AMD EPYC)."]}}